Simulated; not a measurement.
{"formula": "K2(O2)Cl", "space_group": "I4/mmm", "property": "orbital make-up of the electronic states", "method": {"name": "r²SCAN, with Löwdin's projections of the states", "program": "our DFT code", "known_error": "In our tests on 61 crystals, our DFT code and VASP agreed within 0.05 eV on a centre and 1 point on a share nine times in ten, but another choice of orbitals often changes a share by 10 to 60% of itself, and typically moves a centre by 0.1 eV, or by 0.3 for an early metal's d and 0.7 for a metal's p."}, "notes": ["Our DFT code projects the states on free atoms' orbitals, made orthogonal by Löwdin's method, and our own script averages over energy, so counts and shares are approximate.", "A shell's centre is the mean energy of the middle 80% of its filled states, over all its element's atoms, and its marks are the means around their 10% and 90% points. Its count includes its share of the bonds, so a formally empty shell has one too.", "What a shell has below the lowest energy that is counted, as in the 2s bands of N, O and F, is left out, so its count can be short.", "Energies are from the valence-band top, and states are counted down to −12 eV, or −17 for K 3p. A shell may have gaps between its marks, so its centre is a mean and needn't be a level. Weight in a distant band can pull a mark far out, and the centre too.", "The shares of the highest filled and the lowest empty state are means over any states that are degenerate with them. Those within 0.3 eV can differ, since a flatter band nearby can outweigh that state.", "The rest of the states lies in shells that aren't named, such as most elements' outer s, or in no orbital, as between the atoms. Most metals' empty p shells aren't projected on, so their neighbours' counts and shares take in part of that weight.", "The remaining notes are on the crystal's structure and ground state.", "Where the moments lie on non-metals, the gap in r²SCAN can be far narrower than a hybrid functional's.", "r²SCAN can choose the wrong magnetic order, or give one to a crystal that really has none."], "caution": "The crystal's structure or ground state is in some doubt; see the notes after the results.", "values": {"filled_shells": {"K 3p": {"electrons_per_atom": 6.0, "centre_eV": -13.57, "lower_mark_eV": -13.8, "upper_mark_eV": -13.4}, "Cl 3p": {"electrons_per_atom": 5.8, "centre_eV": -3.01, "lower_mark_eV": -3.1, "upper_mark_eV": -2.9}, "O 2p": {"electrons_per_atom": 4.2, "centre_eV": -4.29, "lower_mark_eV": -6.8, "upper_mark_eV": -0.2}}, "shares_within_0.3_eV_of_the_valence_band_top_percent": {"O 2p": 96, "the rest": 3}, "shares_within_0.3_eV_of_the_conduction_band_bottom_percent": {"O 2p": 95, "the rest": 5}, "shares_of_the_highest_filled_state_percent": {"O 2p": 97, "the rest": 3}, "shares_of_the_lowest_empty_state_percent": {"O 2p": 93, "the rest": 7}}, "structure": {"cell": {"a": 5.112, "c": 7.812}, "sites": [["K", "4d", 0, 0.5, 0.25], ["Cl", "2a", 0, 0, 0], ["O", "4e", 0, 0, 0.4146]], "relaxed_in": "r²SCAN", "starting_structure": "a calculated one from the Alexandria database"}, "ground_state": {"method": "r²SCAN", "program": "our DFT code", "energy_above_hull_meV_per_atom": 43, "magnetic_order": "antiferromagnetic", "kind_of_order_is_decided_in_this_method": false}, "notes_on_the_results": {"notes": ["The highest energy at which K 3p holds most of the states is −13.29 eV, and the next band begins 6.25 eV above that.", "The remaining notes are on the crystal's structure and ground state.", "The magnetic order is undecided, since the lowest states are too close to rank with confidence.", "The pattern of the opposed spins is in doubt, since the order that was lowest in rougher runs seems to lack a change of structure by which the ground state gained. The gap depends on the order: in r²SCAN and on the same k-points, another state, with a net moment of 1.0 μB per formula unit, has a gap that is 0.23 eV narrower.", "In its magnetic order, a distortion strains the crystal by up to 1.5%, which is averaged out in the structure that is given."]}, "run_times": {"this_property": ["Our DFT code, r²SCAN single point with density of states (10 atoms, 144 k-points, 968-point k-mesh for the density of states, spin-polarised): 22 s on 16 vCPUs (Intel Xeon)."]}}